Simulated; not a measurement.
{"formula": "Ba4CuIr2O9", "space_group": "P1", "property": "relaxed structure and formation energy", "method": {"name": "r²SCAN", "program": "our DFT code", "known_error": "On oxides and halides in our tests, it missed measured formation enthalpies by 0.07 eV per atom and volumes by 1% on average. Its competing phases and elements may have used any of our builds. Put on one zero, their energies agreed within 0.13 meV per atom in nine of ten, but about one magnetic run in fifty ended in another state."}, "notes": ["The values with spin–orbit coupling rest on a further run, with no atom moved and the spins started along c. All the others leave it out. In our tests on six compounds, our DFT code and VASP differed by 0.01 eV per atom on average in the coupling's effect on the formation energy.", "The hull is built from a list of measured and predicted phases of these elements, in the same method. Most of those were relaxed by a learned potential and then loosely by DFT, which in a few left the potential's cell as it was.", "In our tests the cohesive energies of 22 transition metals missed by 0.4 eV per atom on average, and a compound carries its elements' errors in proportion.", "A label such as Ba1 counts that element's sites, in the structure's order.", "The formation energy is relative to bcc Ba, fcc Cu, fcc Ir and O₂ molecules.", "Our list of phases has no other structure of this formula, so none was compared.", "r²SCAN binds monovalent Cu in oxides too weakly against divalent Cu and the metal, by about 0.1 eV for each Cu atom in our test against measurement. So it makes Cu₂O unstable against CuO and Cu, though the real one is stable.", "Its gap is called direct or indirect in the zone of the magnetic cell, which is twice as large as the crystal's primitive cell and folds its bands.", "r²SCAN can choose the wrong magnetic order, or give one to a crystal that really has none."], "caution": "Some of these results are doubtful; see the notes after them.", "values": {"formation_energy_eV_per_atom": -2.003, "energy_above_hull_meV_per_atom": 0, "cohesive_energy_eV_per_atom": 5.24, "band_gap_eV": 0.43, "gap_is_direct": false, "least_direct_gap_eV": 0.44, "density_g_per_cm3": 7.72, "volume_Å3_per_atom": 15.34, "magnetic_order": "antiferromagnetic", "kind_of_order_is_decided_in_this_method": false, "net_moment_μB_per_formula_unit": 0.0, "formation_energy_with_spin_orbit_eV_per_atom": -2.016, "band_gap_with_spin_orbit_eV": 0.53, "dimensions_of_bonding": 3, "is_polar": true, "nearest_neighbours_Å": {"Ir–O": 1.94, "Cu–O": 1.99, "Ba–O": 2.53}, "neighbours": {"Ba1 and Ba2": "10 O at 2.63 to 3.16 Å", "Ba3 and Ba11": "9 O at 2.60 to 3.02 Å", "Ba4 and Ba9": "9 O at 2.54 to 3.27 Å", "Ba5": "9 O at 2.61 to 3.19 Å", "Ba6 and Ba7": "8 O at 2.60 to 2.95 Å", "Ba8": "8 O at 2.55 to 2.98 Å", "Ba10": "9 O at 2.53 to 3.25 Å", "Ba12": "10 O at 2.66 to 3.22 Å", "Cu1": "5 O (4 at 1.99 to 2.03 and 1 at 2.83 Å) [CuO₄ square, angles 81 to 99°; 1 more O at 2.93 Å]", "Cu2": "4 O (2 at 2.01 and 2 at 2.02 Å) [CuO₄ square, angles 81 to 99°]", "Cu3": "6 O (4 at 1.99 to 2.02 and 2 at 2.85 to 2.90 Å) [CuO₄ square, angles 81 to 99°]", "Ir1, Ir2, Ir3, Ir4, Ir5 and Ir6": "6 O at 1.94 to 2.12 Å and 1 Ir at 2.50 to 2.51 Å [IrO₆ octahedron, angles 81 to 97°]", "O1, O5, O6, O7, O20, O21, O22, O26 and O27": "2 Ir at 2.03 to 2.12 Å (72 to 76° apart) and 4 Ba at 2.63 to 2.97 Å", "O2": "1 Ir at 1.94 Å and 4 Ba (1 at 2.54, 2 at 2.86 and 1 at 3.07 Å)", "O3 and O24": "1 Cu at 1.99 to 2.00 Å, 1 Ir at 2.00 Å (Cu–O–Ir 92 to 93°) and 4 Ba (1 at 2.60 to 2.61 and 3 at 3.01 to 3.19 Å)", "O4": "1 Ir at 1.99 Å, 1 Cu at 1.99 Å (Ir–O–Cu 93°) and 4 Ba (2 at 2.60 to 2.87 and 2 at 3.22 to 3.25 Å)", "O8, O19 and O25": "1 Ir at 1.95 to 1.97 Å and 4 Ba at 2.53 to 3.09 Å", "O9, O10, O11, O12, O15, O16, O17, O18 and O23": "1 Ir at 1.98 to 2.02 Å, 1 Cu at 1.99 to 2.03 Å (Ir–O–Cu 91 to 93°) and 4 Ba at 2.60 to 3.27 Å", "O13 and O14": "1 Ir at 1.97 to 1.98 Å, 4 Ba at 2.60 to 2.92 Å and 1 Cu at 2.83 to 2.85 Å"}, "shortest_distances_of_other_pairs_Å": {"Cu–Ir": 2.88, "Ba–Ir": 3.34, "Ba–Cu": 3.37, "Ba–Ba": 3.72}, "lowest_mixture_of_other_formulas": [{"formula": "Ba4Ir3O10", "space_group": "Cmce", "share_of_atoms": 0.607, "formation_energy_eV_per_atom": -1.971, "structure_is_from": "the Materials Project"}, {"formula": "BaCuO2", "space_group": "Cmcm", "share_of_atoms": 0.25, "formation_energy_eV_per_atom": -1.864, "structure_is_from": "the Materials Project"}, {"formula": "Ba5Ir2O9", "space_group": "P321", "share_of_atoms": 0.143, "formation_energy_eV_per_atom": -2.23, "structure_is_by_analogy": true}], "energy_above_that_mixture_meV_per_atom": -22}, "structure": {"cell": {"a": 8.131, "b": 10.198, "c": 10.225, "alpha": 60.29, "beta": 89.84, "gamma": 89.99}, "sites": [["Ba", "1a", 0, 0, 0], ["Ba", "1a", 0.0003, 0.6522, 0.6801], ["Ba", "1a", 0.2467, 0.2997, 0.0139], ["Ba", "1a", 0.2537, 0.008, 0.6594], ["Ba", "1a", 0.2529, 0.6567, 0.3658], ["Ba", "1a", 0.4946, 0.6799, 0.6831], ["Ba", "1a", 0.4992, 0.968, 0.0312], ["Ba", "1a", 0.5038, 0.3173, 0.3297], ["Ba", "1a", 0.7466, 0.6317, 0.3397], ["Ba", "1a", 0.7494, 0.3372, 1], ["Ba", "1a", 0.7492, 0.9937, 0.6968], ["Ba", "1a", 0.999, 0.3199, 0.3491], ["Cu", "1a", 0.2599, 0.6009, 0.0656], ["Cu", "1a", 0.5002, 0.3248, 0.7343], ["Cu", "1a", 0.7401, 0.9309, 0.4013], ["Ir", "1a", 0.086, 0.9921, 0.3377], ["Ir", "1a", 0.1537, 0.328, 0.6686], ["Ir", "1a", 0.3943, 0.9905, 0.3387], ["Ir", "1a", 0.6056, 0.6624, 0.0062], ["Ir", "1a", 0.8461, 0.3267, 0.6709], ["Ir", "1a", 0.9139, 0.666, 1.0022], ["O", "1a", 0.0013, 0.1704, 0.6681], ["O", "1a", 0.0398, 0.8321, 0.846], ["O", "1a", 0.0728, 0.6563, 0.1553], ["O", "1a", 0.0753, 0.5241, 0.9941], ["O", "1a", 0.2387, 0.8325, 0.5118], ["O", "1a", 0.242, 0.1555, 0.3292], ["O", "1a", 0.2406, 0.9781, 0.1844], ["O", "1a", 0.2839, 0.3316, 0.5045], ["O", "1a", 0.3133, 0.472, 0.6797], ["O", "1a", 0.3119, 0.1764, 0.819], ["O", "1a", 0.4463, 0.5153, 1.0009], ["O", "1a", 0.4488, 0.6459, 0.1664], ["O", "1a", 0.47, 0.8289, 0.8534], ["O", "1a", 0.5286, 0.1447, 0.1729], ["O", "1a", 0.5521, 0.8309, 0.3552], ["O", "1a", 0.5526, -0.0026, 0.4852], ["O", "1a", 0.6853, 0.4747, 0.6732], ["O", "1a", 0.6892, 0.1797, 0.828], ["O", "1a", 0.7154, 0.3179, 0.5135], ["O", "1a", 0.7579, 0.6719, 0.8401], ["O", "1a", 0.7589, 0.8175, 0.0185], ["O", "1a", 0.7608, 0.4912, 0.162], ["O", "1a", 0.9253, -0.0009, 0.4804], ["O", "1a", 0.9265, 0.838, 0.3489], ["O", "1a", 0.96, 0.1482, 0.1723], ["O", "1a", 0.9992, 0.3311, 0.8316], ["O", "1a", 0.9987, 0.4859, 0.5126]], "relaxed_in": "r²SCAN", "before_relaxation": {"source": "a guess, made by putting other elements into another crystal's structure, and relaxing or resizing it with learned potentials", "space_group": "P1", "cell": {"a": 8.248, "b": 10.205, "c": 10.222, "alpha": 60.25, "beta": 89.87, "gamma": 89.97}, "sites": [["Ba", "1a", 0, 0, 0], ["Ba", "1a", 0.0004, 0.6585, 0.674], ["Ba", "1a", 0.248, 0.3066, 0.0076], ["Ba", "1a", 0.2511, 0.0109, 0.658], ["Ba", "1a", 0.2521, 0.6619, 0.359], ["Ba", "1a", 0.4991, 0.6839, 0.6743], ["Ba", "1a", 0.5004, 0.9761, 0.0232], ["Ba", "1a", 0.5015, 0.3246, 0.3261], ["Ba", "1a", 0.749, 0.639, 0.3367], ["Ba", "1a", 0.7496, 0.3406, 0.9948], ["Ba", "1a", 0.7513, 0.9979, 0.6914], ["Ba", "1a", 0.9997, 0.3259, 0.3444], ["Cu", "1a", 0.26, 0.6174, 0.0499], ["Cu", "1a", 0.5006, 0.3294, 0.7177], ["Cu", "1a", 0.741, 0.948, 0.3846], ["Ir", "1a", 0.0891, 0.997, 0.3338], ["Ir", "1a", 0.1522, 0.334, 0.6661], ["Ir", "1a", 0.3937, 0.9949, 0.3357], ["Ir", "1a", 0.6064, 0.6653, 0.0032], ["Ir", "1a", 0.8483, 0.3312, 0.6678], ["Ir", "1a", 0.9113, 0.6676, 0.9997], ["O", "1a", 0.0026, 0.1713, 0.6742], ["O", "1a", 0.0313, 0.8345, 0.8402], ["O", "1a", 0.0711, 0.6659, 0.1446], ["O", "1a", 0.0718, 0.5314, 0.9892], ["O", "1a", 0.2402, 0.8371, 0.5073], ["O", "1a", 0.2432, 0.1553, 0.3353], ["O", "1a", 0.2428, 0.9786, 0.1823], ["O", "1a", 0.2783, 0.3379, 0.5002], ["O", "1a", 0.3071, 0.479, 0.6728], ["O", "1a", 0.3086, 0.183, 0.8112], ["O", "1a", 0.4459, 0.5254, 0.9946], ["O", "1a", 0.4512, 0.6552, 0.1576], ["O", "1a", 0.4752, 0.8335, 0.8474], ["O", "1a", 0.5243, 0.152, 0.1686], ["O", "1a", 0.5515, 0.842, 0.3457], ["O", "1a", 0.5525, 0.0041, 0.4768], ["O", "1a", 0.6889, 0.4789, 0.664], ["O", "1a", 0.6969, 0.1832, 0.8214], ["O", "1a", 0.7216, 0.3213, 0.5088], ["O", "1a", 0.7575, 0.6646, 0.8412], ["O", "1a", 0.7582, 0.8162, 0.0216], ["O", "1a", 0.7599, 0.4953, 0.1597], ["O", "1a", 0.929, 0.0053, 0.4718], ["O", "1a", 0.9293, 0.8515, 0.3366], ["O", "1a", 0.9678, 0.1565, 0.1677], ["O", "1a", 0.999, 0.3364, 0.8261], ["O", "1a", 0.999, 0.4955, 0.5132]]}}, "notes_on_the_results": {"notes": ["DFT reaches this structure both by itself and after a learned potential has taken the relaxation's first steps. No distortion of lower symmetry was looked for, except any that an order of spins or orbitals brings, so the crystal may be unstable against one.", "Through its 8 to 10 O, each Ba shares faces with 4 to 6 Ba and 2 to 4 Ir, edges with 2 to 4 Ba and 0 to 3 Cu, and corners with 4 to 6 Ba, 0 to 4 Cu and 2 to 4 Ir. Through its 5 O, Cu1 shares a face with 1 Ir, edges with 6 Ba and 1 Ir, and corners with 8 Ba. Through its 4 O, Cu2 shares edges with 4 Ba and 2 Ir, and corners with 8 Ba. Through its 6 O, Cu3 shares faces with 2 Ir, edges with 9 Ba, and corners with 6 Ba. Through their 6 O, Ir1, Ir3 and Ir4 each share faces with 6 Ba, 1 Cu and 1 Ir, and corners with 6 Ba. Through their 6 O, Ir2, Ir5 and Ir6 each share faces with 6 Ba and 1 Ir, an edge with 1 Cu, and corners with 6 Ba.", "The relaxed crystal is itself among the listed phases, one built by analogy with a form of Sr₄CuIr₂O₉.", "The magnetic order is undecided, since the lowest states are too close to rank with confidence.", "Its band edges weren't searched for again with spin–orbit coupling, so its gap with that may be too wide.", "Without a U, the gap in r²SCAN of a compound with moments on an open d shell can be several times too narrow."]}, "run_times": {"relaxation_and_ground_state": ["The learned potential PET-MAD, first guess at the structure, which DFT may not use (48 atoms): 21 s on 4 vCPUs (AMD EPYC).", "Our DFT code, r²SCAN single point, 46 runs: from 33 s (48 atoms, 36 k-points, light settings) to 6.4 min (96 atoms, 32 k-points, spin-polarised) on 16 vCPUs (AMD EPYC), summing to 1.8 h.", "Our DFT code, r²SCAN relaxation, 2 runs (48 atoms, spin-polarised): 97 s (18 k-points, 5 steps) and 2.7 min (36 k-points, 6 steps) on 16 vCPUs (AMD EPYC).", "Our DFT code, r²SCAN single point with band energies, 3 runs (96 atoms, spin-polarised): from 3.1 min (12 k-points, bands at 11 k-points) to 11 min (32 k-points, bands at 52 k-points) on 16 vCPUs (AMD EPYC), summing to 21 min.", "Our DFT code, r²SCAN+SOC single point with band energies (96 atoms, 12 k-points, bands at 11 k-points): 13 min on 16 vCPUs (AMD EPYC).", "Together these used 40 vCPU-hours."]}}